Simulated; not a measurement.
{"formula": "BaSrZnSe3", "space_group": "Pnma", "property": "refractive index and optical absorption", "method": {"name": "r²SCAN+rVV10 by independent particles, moved to HSE06's gap, without excitons, local fields, phonons or spin–orbit coupling", "program": "dft", "known_error": "In our tests on 54 crystals with direct gaps over 1.2 eV, it missed the refractive index measured below the gap by 3% on average, while Abbe numbers were about a quarter too high, and absorption near the edge was often only half the measured."}, "notes": ["The onsets share the error of HSE06's gap. In our tests on 150 semiconductors to which it gave 1 to 4 eV, HSE06 missed the measured gap by 0.3 eV on average, and was up to about 1 eV too narrow in ionic ones.", "The remaining notes are on the crystal's structure and ground state.", "The gap in r²SCAN+rVV10 is typically 20 to 30% too narrow, by our tests."], "caution": "Some of these results are doubtful; see the notes after them.", "values": {"refractive_index_at_long_wavelengths": 2.36, "electronic_permittivity": 5.57, "refractive_index_at_589_nm": 2.51, "refractive_index_at_589_nm_by_polarisation": {"along a": 2.49, "along b": 2.53, "along c": 2.5}, "birefringence_at_long_wavelengths": 0.037, "birefringence_at_589_nm": 0.044, "abbe_number": null, "onset_of_direct_absorption_at_1_per_μm_eV": 2.76, "onset_above_band_gap_eV": 0.05, "onset_of_direct_absorption_at_10_per_μm_eV": 3.49, "direct_absorption_at_589_nm_per_μm": 0, "efficiency_of_an_ideal_solar_cell_0.5_μm_thick_by_direct_absorption_percent": 7.6}, "structure": {"cell": {"a": 9.254, "b": 4.341, "c": 16.772}, "sites": [["Ba", "4c", 0.0755, 0.25, 0.2057], ["Sr", "4c", 0.2717, 0.25, 0.9566], ["Zn", "4c", 0.1379, 0.25, 0.6337], ["Se", "4c", 0.1886, 0.25, 0.7776], ["Se", "4c", 0.364, 0.25, 0.5594], ["Se", "4c", 0.4962, 0.25, 0.1006]], "relaxed_in": "r²SCAN+rVV10", "starting_structure": "a calculated one from the Open Quantum Materials Database"}, "ground_state": {"method": "r²SCAN+rVV10", "program": "dft", "energy_above_hull_meV_per_atom": 27, "magnetic_order": "none"}, "notes_on_the_results": {"notes": ["Every transition is moved up by 0.47 eV, which makes the least direct gap 2.71 eV, as in HSE06. That is also its band gap.", "The transition across r²SCAN+rVV10's least direct gap, at Γ, is allowed: its Kane energy 2|p|²/m is 1.76 eV, as a mean over polarisations (2.8 along a, 0.00 along b and 2.5 along c). Several states lie at each end, and the Kane energy is summed over those at one end. Another strong transition lies only 0.07 eV higher, and isn't counted.", "The polarisations' onsets lie close together: their spread, from where one reaches 1 per μm to where all do, is 0.06 eV.", "Up to 10 eV, the mean ε₂, smoothed by 0.1 eV, has a peak of 9.4 at 6.4 eV.", "The mean index rises by 0.1418 from 656 to 486 nm, for an Abbe number of 10.6, which doesn't count, since the crystal absorbs at or near those wavelengths.", "Sunlight (AM1.5G) offers 3.9 mA/cm² above the band gap of 2.71 eV, of which a film 500 nm thick on a mirror, with no reflection at its front, absorbs 3.4. With only the radiative loss of a perfect absorber with that gap, a film's efficiency would be 7.6%.", "Spin–orbit coupling, which is left out, narrows the least direct gap by 0.13 eV, and may move the onsets by as much."]}, "run_times": {"this_property": ["HSE06 single point with band energies (24 atoms, 18 k-points, bands at 3 k-points): 44 s on 32 vCPUs (Intel Xeon).", "r²SCAN+rVV10 single point with independent-particle optics (24 atoms, 30 k-points, 320 bands, k·p interpolation between the k-points): 4.6 min on 4 vCPUs (AMD EPYC).", "r²SCAN+rVV10 single point with independent-particle optics (24 atoms, 30 k-points, 1 k-point for the optics, 84 empty bands): 41 s on 16 vCPUs (AMD EPYC).", "Together these used 53 vCPU-minutes."]}}